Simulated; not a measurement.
{"material": "amorphous SiO₂/largely crystalline HfO₂ with an oxide layer of Sr, at 10.9×10¹⁴ cations/cm²", "family": "thinner and thicker dipole layers between amorphous silica and largely crystalline hafnia", "design": {"dopant": "Sr", "codopant": null, "share": 50, "cations": 12}, "added_cations_1e14_per_cm2": {"Sr": 10.88}, "method": "Learned potentials made this structure. NEP89 quenched the two films, and PET-MAD relaxed them, and then, with every mass set to 25 u, melted the middle of the stack at 5000 K, held it at 3200 K for 4.5 ps, cooled it to 1400 K in 9 ps and then to 100 K, and relaxed it. r²SCAN at 500 eV (PAW, Γ point, dipole correction) then relaxed it for up to 12 steps, towards 0.12 eV/Å. Atoms tagged 0 stayed where the potentials put them, and those tagged 2 moved as one body. The undoped stacks' and crystalline oxides' values were calculated beforehand in the DFT code, with the same PAW files. A threshold shift is the vacuum step of a blank, which is the same stack with a layer of HfO₂, less this stack's. The blank's layer has as many cations as this one. What HSE06 adds to the blank is taken from a blank with eight. No cell was tested for whether bonds still join the silica to the hafnia.", "check_against_measurements": "At this dose the method failed its check. With La, Al and Y, mean shifts from the blank were 0.37 V off, where predicting no shift gives 0.29, though the three came out in the measured order. From the stack with no layer, which wasn't the check's zero, they were 0.20 V off. The measured values were interpolated or scaled from other doses, and the other elements and quantities are unchecked at this one. Measured with Sr alone, in other stacks: the most negative of five caps of unknown dose (Kirsch et al., Applied Physics Letters, 2008), whose shifts were 0.25 to 0.6 V in size (Sivasubramani et al., VLSI Symposium 2007).", "limits": "There is no silicon channel, gate metal or fixed charge, and the layer was put at the interface by hand. The potentials have no explicit long-range electrostatics. PET-MAD's energies favour large dipoles more than r²SCAN's do, so it probably exaggerates differences between layers. The slab's free faces can set its gap. The melt's height is fixed by an assumed volume for each oxide, which the added thickness mostly repeats.", "note": "This is one small glass. Its step scatters from glass to glass by 0.6 to 1.2 V, depending on the layer, so only the mean of many is a prediction. A state's shares are as the DFT code divides it among the atoms, and another division would give other shares.", "zero_of_the_shifts": "The blank only adds HfO₂ to HfO₂, which should shift nothing, yet its vacuum step lies 0.41 ± 0.05 V from that of the stack with no layer, for an unknown cause. So the zero of these shifts is unsure by about that much, and those from the blank were mostly more negative than the measured ones.", "threshold_shift_of_all_cells_V": {"mean": -1.608, "standard_error": 0.092, "cells": 128, "mean_from_the_stack_with_no_layer": -1.198}, "r2SCAN": {"vacuum_step_hafnia_less_silica_eV": 0.215, "slab_gap_eV": 2.921, "highest_filled_state_shares": {"O": 0.96, "Si": 0.0, "Hf": 0.0, "Sr": 0.04}, "lowest_empty_state_shares": {"O": 0.42, "Si": 0.55, "Hf": 0.0, "Sr": 0.03}, "threshold_shift_V": -2.493, "largest_force_left_eV_per_angstrom": 0.127, "dopants": {"Sr": {"effective_coordination_number": 5.23, "oxygen_bond_angstrom": 2.506, "share_of_its_oxygens_on_Si": 0.64, "share_of_its_oxygens_on_Hf": 0.38}}, "Si_O_Si_bridges": 38, "oxygens_on_one_Si": 18, "O_O_bonds": 1}, "structure_from_the_learned_potentials": {"cell_angstrom": [10.5, 10.5, 31.0], "elements": "O O O Si O O Si O O Si Si Si O O Si Si O Si O Si O Si Si Si O O Si O Si O O O Si Si O O Si O O Si O O Si O O O O O O O O O O Si O Si Si O O Si O O O O O O O O Si O O O O Hf Hf O O O O O O O O Hf Hf O O Hf O O O Hf O O O O Hf Hf O O O O Hf O Hf O O O Hf O Hf Hf O O O O O Hf Hf Hf O O O Hf Hf O O Hf O Hf O O O Hf O Hf O O O O Hf O Hf O Sr Sr O Sr O O Sr O O Sr Sr O O O O Sr Sr O Sr Sr O Sr Sr O", "tags": "011011110011110001000010000011011101011110111101000011001110011110001010212112212221211212111111112222111222212212111221122122111222221121122211111111111111111111111111", "positions_angstrom": [[9.99, 1.163, 5.644], [4.876, 0.689, 13.651], [2.716, 7.852, 12.886], [6.334, 0.602, 7.434], [10.383, 8.191, 9.558], [9.12, 4.691, 15.485], [8.775, 3.172, 14.998], [0.518, 9.186, 11.908], [8.33, 4.993, 8.136], [7.31, 4.896, 9.401], [1.235, 2.833, 9.114], [3.656, 7.55, 9.672], [8.832, 9.937, 10.607], [3.826, 1.827, 11.467], [10.016, 8.405, 8.025], [2.273, 7.023, 7.254], [2.165, 5.665, 6.356], [7.191, 7.304, 11.48], [5.89, 4.426, 8.72], [10.462, 2.546, 6.433], [2.137, 4.033, 8.425], [7.879, 7.685, 6.211], [3.378, 4.048, 14.213], [8.198, 4.75, 6.52], [9.816, 9.944, 7.524], [5.176, 10.099, 6.882], [4.969, 8.501, 7.104], [7.59, 0.715, 6.415], [6.496, 1.861, 16.613], [7.066, 6.319, 10.183], [8.616, 7.689, 7.648], [3.926, 6.587, 10.961], [3.549, 1.242, 12.987], [9.798, 8.657, 10.964], [2.608, 6.528, 8.779], [2.814, 2.472, 13.804], [9.007, 10.452, 6.199], [2.448, 10.489, 12.742], [4.972, 4.085, 14.149], [7.154, 10.136, 10.416], [6.916, 0.97, 11.203], [3.49, 7.952, 6.659], [5.8, 7.542, 17.348], [8.862, 7.527, 11.644], [0.37, 3.188, 10.386], [7.179, 2.925, 15.469], [8.546, 9.016, 5.447], [7.862, 3.916, 10.536], [6.987, 0.029, 8.799], [0.841, 7.789, 7.303], [8.214, 6.169, 5.677], [1.482, 3.083, 6.072], [2.7, 4.498, 15.61], [2.183, 9.063, 11.94], [6.249, 7.796, 6.366], [5.566, 3.624, 7.321], [2.654, 6.357, 12.06], [6.694, 6.922, 12.933], [2.263, 1.591, 9.362], [2.477, 4.132, 6.84], [10.492, 2.224, 8.016], [7.002, 0.393, 16.158], [6.551, 8.751, 10.982], [2.852, 8.862, 10.432], [2.874, 5.106, 13.045], [5.664, 2.043, 7.634], [4.088, 3.887, 6.693], [4.992, 8.235, 8.693], [3.763, 1.147, 9.941], [6.736, 4.058, 6.273], [1.21, 6.302, 11.431], [9.41, 3.754, 6.09], [3.617, 0.478, 23.539], [9.244, 0.485, 21.433], [2.204, 5.735, 24.024], [2.615, 0.427, 20.017], [2.454, 9.196, 21.889], [8.825, 2.236, 25.504], [8.827, 9.232, 25.505], [2.472, 5.73, 21.916], [1.089, 0.486, 23.739], [6.34, 3.987, 23.739], [0.767, 9.236, 25.551], [6.56, 5.612, 20.07], [10.121, 0.485, 25.131], [8.774, 3.066, 13.374], [10.351, 7.566, 19.694], [2.205, 9.235, 24.024], [7.853, 4.061, 19.912], [8.826, 5.737, 25.506], [1.646, 9.258, 18.018], [9.226, 3.964, 21.394], [7.703, 9.212, 21.889], [4.64, 7.783, 16.215], [7.575, 7.48, 19.866], [10.306, 2.227, 21.625], [3.638, 7.476, 21.498], [6.581, 2.254, 20.105], [8.868, 7.48, 23.547], [3.575, 9.233, 25.497], [8.869, 0.48, 23.548], [0.766, 2.236, 25.552], [1.245, 9.222, 19.951], [5.331, 0.594, 19.822], [1.161, 5.75, 19.946], [6.341, 0.488, 23.739], [3.615, 3.982, 23.541], [1.087, 3.985, 23.736], [4.868, 7.485, 25.126], [2.625, 4.151, 19.887], [7.457, 9.236, 24.032], [2.203, 2.236, 24.024], [0.059, 0.532, 19.74], [6.014, 2.235, 25.552], [4.986, 5.925, 21.28], [1.914, 2.229, 18.098], [0.075, 3.898, 19.721], [4.868, 0.484, 25.124], [10.121, 3.984, 25.13], [1.337, 2.235, 20.026], [2.537, 2.292, 21.81], [1.09, 7.484, 23.738], [6.342, 7.487, 23.741], [3.904, 4.002, 21.417], [4.868, 3.985, 25.125], [6.015, 5.735, 25.553], [5.688, 8.792, 18.385], [6.53, 9.362, 20.136], [2.507, 7.419, 19.874], [7.455, 2.236, 24.031], [3.573, 2.233, 25.494], [3.575, 5.736, 25.496], [0.768, 5.734, 25.551], [10.12, 7.484, 25.13], [7.759, 2.219, 21.809], [9.071, 7.509, 21.377], [3.617, 7.481, 23.539], [7.698, 5.756, 21.87], [10.241, 9.227, 21.57], [8.866, 3.984, 23.548], [7.456, 5.736, 24.033], [6.015, 9.237, 25.552], [3.955, 0.52, 21.455], [10.234, 5.761, 21.482], [0.636, 3.82, 16.854], [9.464, 7.26, 17.36], [4.969, 9.079, 21.364], [9.119, 0.616, 17.683], [5.67, 6.111, 18.173], [9.765, 9.352, 16.068], [3.926, 4.015, 17.76], [0.28, 8.482, 15.432], [5.053, 2.261, 21.66], [0.216, 0.19, 14.374], [6.383, 2.629, 12.782], [4.914, 2.077, 16.76], [5.323, 3.884, 19.804], [7.178, 7.485, 16.472], [1.05, 5.888, 17.932], [3.6, 0.303, 17.84], [6.692, 5.558, 14.974], [9.766, 2.063, 15.682], [9.947, 4.826, 11.903], [6.083, 9.277, 14.664], [7.181, 2.211, 18.063], [2.278, 7.436, 16.551], [8.886, 1.913, 9.911], [7.897, 0.375, 19.882]]}, "structure_after_r2SCAN": {"cell_angstrom": [10.5, 10.5, 31.0], "elements": "O O O Si O O Si O O Si Si Si O O Si Si O Si O Si O Si Si Si O O Si O Si O O O Si Si O O Si O O Si O O Si O O O O O O O O O O Si O Si Si O O Si O O O O O O O O Si O O O O Hf Hf O O O O O O O O Hf Hf O O Hf O O O Hf O O O O Hf Hf O O O O Hf O Hf O O O Hf O Hf Hf O O O O O Hf Hf Hf O O O Hf Hf O O Hf O Hf O O O Hf O Hf O O O O Hf O Hf O Sr Sr O Sr O O Sr O O Sr Sr O O O O Sr Sr O Sr Sr O Sr Sr O", "tags": "011011110011110001000010000011011101011110111101000011001110011110001010212112212221211212111111112222111222212212111221122122111222221121122211111111111111111111111111", "positions_angstrom": [[9.99, 1.163, 5.644], [4.945, 0.71, 13.466], [2.746, 7.766, 12.825], [6.334, 0.602, 7.434], [10.392, 8.177, 9.537], [9.262, 4.644, 14.355], [8.959, 3.047, 14.314], [0.56, 9.215, 11.818], [8.33, 4.993, 8.136], [7.31, 4.896, 9.401], [1.254, 2.808, 9.078], [3.686, 7.544, 9.624], [8.85, 9.904, 10.595], [3.871, 1.762, 11.256], [10.016, 8.405, 8.025], [2.273, 7.023, 7.254], [2.165, 5.665, 6.356], [7.218, 7.278, 11.394], [5.89, 4.426, 8.72], [10.462, 2.546, 6.433], [2.137, 4.033, 8.425], [7.879, 7.685, 6.211], [3.338, 4.03, 13.867], [8.198, 4.75, 6.52], [9.816, 9.944, 7.524], [5.176, 10.099, 6.882], [4.969, 8.501, 7.104], [7.59, 0.715, 6.415], [6.698, 1.948, 16.068], [7.073, 6.358, 10.07], [8.616, 7.689, 7.648], [3.989, 6.56, 10.883], [3.614, 1.192, 12.788], [9.825, 8.628, 10.945], [2.608, 6.528, 8.779], [2.829, 2.422, 13.56], [9.007, 10.452, 6.199], [2.543, 10.423, 12.596], [4.924, 4.176, 13.816], [7.186, 10.114, 10.381], [6.904, 0.904, 11.209], [3.49, 7.952, 6.659], [5.969, 7.679, 16.785], [8.884, 7.493, 11.603], [0.522, 3.203, 10.413], [7.363, 2.925, 14.804], [8.546, 9.016, 5.447], [7.834, 3.94, 10.561], [6.987, 0.029, 8.799], [0.841, 7.789, 7.303], [8.214, 6.169, 5.677], [1.482, 3.083, 6.072], [2.651, 4.598, 15.192], [2.205, 8.981, 11.871], [6.249, 7.796, 6.366], [5.566, 3.624, 7.321], [2.655, 6.34, 11.879], [6.681, 6.857, 12.803], [2.263, 1.531, 9.223], [2.477, 4.132, 6.84], [10.492, 2.224, 8.016], [7.175, 0.454, 15.717], [6.578, 8.739, 10.963], [2.899, 8.837, 10.374], [2.706, 4.922, 12.623], [5.664, 2.043, 7.634], [4.088, 3.887, 6.693], [4.992, 8.235, 8.693], [3.756, 1.052, 9.75], [6.736, 4.058, 6.273], [1.222, 6.505, 11.245], [9.41, 3.754, 6.09], [3.894, 0.693, 22.877], [9.499, 0.706, 20.792], [2.482, 5.95, 23.362], [2.873, 0.625, 19.356], [2.717, 9.406, 21.222], [9.103, 2.451, 24.841], [9.105, 9.447, 24.842], [2.739, 5.961, 21.251], [1.367, 0.7, 23.076], [6.618, 4.202, 23.077], [1.045, 9.451, 24.888], [6.823, 5.803, 19.418], [10.398, 0.7, 24.469], [9.092, 2.456, 12.798], [10.615, 7.797, 19.117], [2.483, 9.45, 23.362], [8.116, 4.266, 19.25], [9.104, 5.952, 24.844], [1.742, 9.472, 17.369], [9.487, 4.173, 20.743], [7.961, 9.404, 21.227], [4.819, 7.887, 15.647], [7.849, 7.682, 19.181], [10.579, 2.448, 20.996], [3.906, 7.692, 20.836], [6.832, 2.452, 19.466], [9.146, 7.694, 22.884], [3.853, 9.448, 24.835], [9.146, 0.696, 22.885], [1.044, 2.451, 24.889], [1.489, 9.44, 19.345], [5.588, 0.789, 19.159], [1.41, 5.986, 19.323], [6.619, 0.702, 23.076], [3.893, 4.197, 22.878], [1.365, 4.2, 23.074], [5.146, 7.7, 24.463], [2.87, 4.377, 19.256], [7.734, 9.451, 23.369], [2.481, 2.451, 23.361], [0.31, 0.756, 19.124], [6.292, 2.45, 24.89], [5.247, 6.147, 20.605], [2.145, 2.442, 17.481], [0.326, 4.104, 19.072], [5.146, 0.699, 24.462], [10.398, 4.2, 24.468], [1.599, 2.436, 19.41], [2.818, 2.499, 21.148], [1.368, 7.699, 23.075], [6.619, 7.702, 23.078], [4.172, 4.22, 20.766], [5.146, 4.2, 24.462], [6.293, 5.95, 24.89], [5.786, 8.876, 17.862], [6.765, 9.554, 19.502], [2.77, 7.646, 19.204], [7.733, 2.451, 23.368], [3.851, 2.448, 24.832], [3.853, 5.951, 24.833], [1.046, 5.949, 24.888], [10.398, 7.699, 24.468], [8.032, 2.431, 21.149], [9.321, 7.724, 20.744], [3.895, 7.696, 22.877], [7.963, 5.968, 21.202], [10.501, 9.454, 20.947], [9.143, 4.198, 22.885], [7.734, 5.951, 23.37], [6.293, 9.452, 24.89], [4.221, 0.726, 20.796], [10.496, 5.966, 20.844], [0.655, 4.007, 16.444], [9.679, 7.645, 16.859], [5.233, 9.3, 20.749], [9.366, 0.726, 17.112], [5.906, 6.193, 17.508], [9.745, 9.527, 15.317], [4.086, 4.164, 17.159], [0.371, 8.681, 14.838], [5.326, 2.461, 21.009], [0.335, 0.462, 13.829], [6.308, 2.744, 12.46], [5.136, 2.244, 16.202], [5.582, 4.079, 19.168], [7.376, 7.654, 15.954], [1.181, 6.14, 17.317], [3.798, 0.452, 17.168], [6.79, 5.526, 14.76], [9.944, 2.203, 15.277], [10.134, 4.905, 11.938], [6.384, 9.294, 14.185], [7.455, 2.437, 17.425], [2.41, 7.631, 15.856], [9.044, 1.923, 10.332], [8.14, 0.56, 19.241]]}, "run_times": ["melt and quench of 2 cells with the learned potential PET-MAD, 64 runs (168 atoms): 3,206 to 5,577 s each on 4 vCPUs (AMD EPYC, Intel Xeon).", "r²SCAN relaxation, 128 runs (168 atoms): 98 to 1,326 s each on 16 vCPUs (AMD EPYC, Intel Xeon).", "HSE06 single point, 4 runs (168 atoms): 426 to 1,154 s each on 16 vCPUs (AMD EPYC, Intel Xeon)."]}